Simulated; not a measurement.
{"material": "amorphous SiO₂/largely crystalline HfO₂ with an oxide layer of 75% Rb and 25% Ti", "family": "dipole layers between amorphous silica and largely crystalline hafnia", "design": {"dopant": "Ti", "codopant": "Rb", "share": 75}, "added_cations_1e14_per_cm2": {"Rb": 5.44, "Ti": 1.81}, "method": "Learned potentials made this structure. NEP89 quenched the two films, and PET-MAD relaxed them, and then, with every mass set to 25 u, melted the middle of the stack at 5000 K, held it at 3200 K for 4.5 ps, cooled it to 1400 K in 9 ps and then to 100 K, and relaxed it. r²SCAN at 500 eV (PAW, Γ point, dipole correction) then relaxed it for up to 12 steps, towards 0.12 eV/Å. Atoms tagged 0 stayed where the potentials put them, and those tagged 2 moved as one body. The undoped stacks' and crystalline oxides' values were calculated beforehand in the DFT code, with the same PAW files. A threshold shift is the vacuum step of a blank, which is the same stack with a layer of HfO₂, less this stack's.", "check_against_measurements": "This method missed its check: for six elements, differences between mean shifts were 0.32 V off, where 0.25 was allowed and predicting no change gives 0.44. That supports a large change's direction, and not its size. The other quantities are unchecked. No measured shift was compared for Rb. Measured with Ti alone, in other stacks: about +0.25 V for 1 nm of its oxide (Maeng et al., Applied Physics Letters 96, 082905, 2010).", "limits": "There is no silicon channel, gate metal or fixed charge, and the layer was put at the interface by hand. The potentials have no explicit long-range electrostatics. PET-MAD's energies favour large dipoles more than r²SCAN's do, so it probably exaggerates differences between layers. The slab's free faces can set its gap. The melt's height is fixed by an assumed volume for each oxide, which the added thickness mostly repeats.", "note": "This is one small glass. Its step scatters from glass to glass by 0.6 to 1.2 V, depending on the layer, so only the mean of many is a prediction. A state's shares are as the DFT code divides it among the atoms, and another division would give other shares.", "zero_of_the_shifts": "The blank only adds HfO₂ to HfO₂, which should shift nothing, yet its vacuum step lies 0.26 ± 0.05 V from that of the stack with no layer, for an unknown cause. So the zero of these shifts is unsure by about that much, and those from the blank were mostly more negative than the measured ones.", "threshold_shift_of_all_cells_V": {"mean": -1.564, "standard_error": 0.106, "cells": 126, "mean_from_the_stack_with_no_layer": -1.302}, "r2SCAN": {"vacuum_step_hafnia_less_silica_eV": -0.713, "slab_gap_eV": 3.202, "highest_filled_state_shares": {"O": 0.92, "Si": 0.06, "Hf": 0.0, "Rb": 0.02, "Ti": 0.0}, "lowest_empty_state_shares": {"O": 0.27, "Si": 0.0, "Hf": 0.11, "Rb": 0.0, "Ti": 0.62}, "threshold_shift_V": -0.682, "largest_force_left_eV_per_angstrom": 0.1, "dopants": {"Rb": {"effective_coordination_number": 5.45, "oxygen_bond_angstrom": 2.903, "share_of_its_oxygens_on_Si": 0.69, "share_of_its_oxygens_on_Hf": 0.42}, "Ti": {"effective_coordination_number": 5.31, "oxygen_bond_angstrom": 1.938, "share_of_its_oxygens_on_Si": 0.18, "share_of_its_oxygens_on_Hf": 0.82}}, "Si_O_Si_bridges": 43, "oxygens_on_one_Si": 10, "O_O_bonds": 0}, "structure_from_the_learned_potentials": {"cell_angstrom": [10.5, 10.5, 29.0], "elements": "O O Si O Si O O O O O Si Si O O O O O O O Si O O Si O O O O O Si O O O O Si O Si O Si O O Si O O O Si O O O Si O Si Si Si Si Si O O O O O O O O O Si Si Si Si O Si O Si O O O Hf O O O O O O O Hf Hf O O O O O Hf Hf O O O O O O Hf Hf O O Hf O Hf O O Hf Hf O Hf Hf O O Hf O Hf O O Hf O O O O O O Hf O Hf O O Hf O O O Hf O Hf Hf O O Hf Hf O O Rb Ti O O Rb O O Ti Rb Rb O Rb O Rb", "tags": "111011001000011111000100110010101011101010011011010000000011000001111111212212121112222111212211112111111221122112221222212122221122111211222112111111111111111", "positions_angstrom": [[2.061, 3.692, 11.789], [10.243, 4.709, 9.382], [2.369, 0.447, 9.336], [2.556, 7.418, 8.555], [2.665, 2.205, 11.806], [7.863, 2.399, 16.553], [2.048, 0.667, 7.728], [3.734, 3.728, 5.794], [1.594, 9.554, 9.702], [0.396, 8.59, 7.51], [4.088, 7.032, 8.205], [5.14, 9.681, 6.676], [4.251, 5.845, 7.117], [2.464, 1.731, 13.343], [5.3, 0.02, 11.868], [7.713, 4.014, 12.498], [0.074, 7.417, 9.728], [0.777, 5.819, 11.528], [7.866, 5.01, 7.406], [4.957, 4.532, 6.479], [5.914, 10.472, 7.877], [8.263, 10.486, 9.067], [1.022, 4.642, 8.368], [4.654, 8.32, 7.415], [6.415, 1.55, 10.095], [6.433, 8.948, 10.084], [7.579, 8.41, 7.706], [7.849, 2.363, 8.145], [7.997, 4.002, 16.491], [9.134, 9.117, 5.634], [9.214, 4.492, 15.483], [1.551, 3.405, 7.456], [7.12, 4.281, 9.776], [1.189, 8.236, 8.859], [7.331, 8.949, 12.667], [10.1, 6.0, 10.391], [4.871, 8.004, 11.918], [7.139, 3.821, 8.225], [3.424, 5.916, 11.586], [9.204, 5.132, 5.262], [2.158, 5.095, 11.043], [6.347, 9.361, 5.6], [3.873, 10.435, 6.003], [2.246, 4.932, 9.423], [6.11, 9.097, 11.708], [7.524, 7.031, 5.519], [6.096, 5.777, 11.65], [1.87, 1.413, 10.58], [2.306, 0.413, 6.144], [3.97, 0.406, 9.568], [7.704, 5.474, 5.857], [7.001, 9.549, 8.7], [0.225, 5.644, 5.65], [2.143, 3.384, 5.914], [7.676, 8.526, 6.081], [5.615, 3.677, 7.696], [6.231, 4.824, 5.45], [2.024, 1.841, 5.411], [4.88, 6.667, 9.533], [6.597, 4.565, 15.865], [0.423, 7.21, 5.194], [0.58, 5.734, 7.244], [1.295, 9.807, 5.479], [1.266, 4.502, 5.086], [0.193, 8.676, 5.919], [4.835, 6.594, 11.138], [7.419, 4.886, 11.245], [8.005, 1.54, 9.574], [8.637, 6.043, 11.018], [0.259, 4.842, 15.966], [4.231, 2.283, 11.382], [5.022, 1.056, 10.651], [9.221, 6.853, 22.08], [2.787, 3.341, 17.99], [7.472, 9.606, 23.853], [5.724, 8.317, 23.474], [7.404, 8.196, 20.086], [2.226, 4.333, 21.89], [2.35, 6.069, 18.687], [3.975, 1.923, 23.912], [9.109, 7.544, 18.316], [3.985, 6.069, 16.775], [5.718, 0.289, 18.248], [9.228, 3.074, 23.478], [0.473, 0.489, 22.379], [5.729, 4.325, 21.893], [0.477, 1.923, 23.907], [8.326, 4.783, 17.939], [3.756, 8.333, 19.449], [0.814, 3.115, 19.909], [9.222, 8.318, 23.472], [9.126, 9.364, 19.666], [3.969, 9.607, 23.848], [7.473, 7.165, 23.9], [3.907, 1.982, 16.261], [0.347, 0.016, 20.288], [4.153, 5.55, 20.254], [7.508, 0.205, 20.214], [7.473, 5.734, 22.374], [7.555, 1.424, 18.37], [7.503, 5.425, 20.292], [5.694, 5.363, 18.359], [5.672, 9.36, 19.691], [2.196, 0.661, 18.337], [2.165, 9.691, 19.768], [3.97, 7.167, 23.9], [3.973, 4.362, 23.845], [2.435, 4.318, 19.779], [0.909, 2.269, 17.953], [0.469, 9.608, 23.844], [3.972, 5.736, 22.374], [7.36, 6.677, 18.73], [0.395, 4.332, 17.527], [7.477, 1.921, 23.914], [3.974, 0.489, 22.386], [0.475, 4.364, 23.841], [4.755, 4.182, 16.582], [5.727, 9.576, 21.895], [2.224, 6.856, 22.076], [5.728, 3.071, 23.48], [2.226, 1.603, 22.091], [5.667, 2.869, 18.061], [5.723, 6.85, 22.083], [0.148, 5.588, 20.076], [2.221, 9.579, 21.89], [9.226, 4.328, 21.89], [2.226, 3.075, 23.476], [5.726, 1.6, 22.098], [4.078, 1.596, 18.451], [4.043, 2.943, 20.071], [9.224, 1.604, 22.094], [7.475, 0.486, 22.387], [1.131, 1.848, 16.01], [4.011, 0.257, 20.209], [7.498, 2.866, 19.925], [2.222, 8.319, 23.469], [0.911, 8.459, 18.789], [5.803, 3.999, 19.858], [0.472, 5.738, 22.368], [7.478, 4.362, 23.848], [9.217, 9.579, 21.893], [9.313, 3.902, 19.751], [0.445, 6.585, 18.293], [0.474, 7.168, 23.896], [3.883, 3.99, 14.807], [0.103, 9.623, 16.156], [2.584, 2.621, 15.058], [9.05, 1.873, 10.672], [0.426, 6.462, 16.207], [6.192, 2.15, 13.806], [8.712, 10.297, 17.996], [1.313, 4.211, 14.946], [4.197, 6.661, 18.51], [7.486, 6.577, 14.093], [9.673, 9.776, 11.39], [5.788, 7.847, 18.192], [2.808, 6.51, 14.334], [9.49, 2.231, 18.56], [10.003, 2.904, 12.973]]}, "structure_after_r2SCAN": {"cell_angstrom": [10.5, 10.5, 29.0], "elements": "O O Si O Si O O O O O Si Si O O O O O O O Si O O Si O O O O O Si O O O O Si O Si O Si O O Si O O O Si O O O Si O Si Si Si Si Si O O O O O O O O O Si Si Si Si O Si O Si O O O Hf O O O O O O O Hf Hf O O O O O Hf Hf O O O O O O Hf Hf O O Hf O Hf O O Hf Hf O Hf Hf O O Hf O Hf O O Hf O O O O O O Hf O Hf O O Hf O O O Hf O Hf Hf O O Hf Hf O O Rb Ti O O Rb O O Ti Rb Rb O Rb O Rb", "tags": "111011001000011111000100110010101011101010011011010000000011000001111111212212121112222111212211112111111221122112221222212122221122111211222112111111111111111", "positions_angstrom": [[2.069, 3.678, 11.795], [10.233, 4.699, 9.37], [2.366, 0.434, 9.318], [2.556, 7.418, 8.555], [2.647, 2.183, 11.74], [7.76, 2.192, 16.393], [2.048, 0.667, 7.728], [3.734, 3.728, 5.794], [1.585, 9.551, 9.706], [0.396, 8.59, 7.51], [4.088, 7.032, 8.205], [5.14, 9.681, 6.676], [4.251, 5.845, 7.117], [2.395, 1.582, 13.215], [5.299, -0.004, 11.861], [7.779, 4.026, 12.473], [0.085, 7.405, 9.725], [0.751, 5.796, 11.526], [7.866, 5.01, 7.406], [4.957, 4.532, 6.479], [5.914, 10.472, 7.877], [8.265, 10.481, 9.058], [1.022, 4.642, 8.368], [4.654, 8.32, 7.415], [6.408, 1.522, 10.084], [6.432, 8.941, 10.076], [7.579, 8.41, 7.706], [7.849, 2.363, 8.145], [7.902, 3.798, 16.351], [9.134, 9.117, 5.634], [9.134, 4.273, 15.353], [1.551, 3.405, 7.456], [7.11, 4.27, 9.77], [1.189, 8.236, 8.859], [7.356, 8.936, 12.642], [10.089, 5.991, 10.376], [4.894, 7.979, 11.912], [7.139, 3.821, 8.225], [3.403, 5.923, 11.578], [9.204, 5.132, 5.262], [2.141, 5.082, 11.051], [6.347, 9.361, 5.6], [3.873, 10.435, 6.003], [2.236, 4.927, 9.431], [6.117, 9.079, 11.7], [7.524, 7.031, 5.519], [6.076, 5.725, 11.649], [1.853, 1.46, 10.486], [2.306, 0.413, 6.144], [3.962, 0.348, 9.572], [7.704, 5.474, 5.857], [7.001, 9.549, 8.7], [0.225, 5.644, 5.65], [2.143, 3.384, 5.914], [7.676, 8.526, 6.081], [5.615, 3.677, 7.696], [6.231, 4.824, 5.45], [2.024, 1.841, 5.411], [4.878, 6.658, 9.533], [6.512, 4.386, 15.732], [0.423, 7.21, 5.194], [0.58, 5.734, 7.244], [1.295, 9.807, 5.479], [1.266, 4.502, 5.086], [0.193, 8.676, 5.919], [4.831, 6.569, 11.138], [7.427, 4.884, 11.226], [7.996, 1.529, 9.564], [8.611, 6.066, 10.965], [0.168, 4.646, 15.84], [4.218, 2.258, 11.34], [5.014, 1.021, 10.637], [9.126, 6.57, 21.932], [2.715, 3.133, 17.822], [7.376, 9.322, 23.705], [5.629, 8.034, 23.325], [7.294, 7.943, 19.974], [2.13, 4.05, 21.742], [2.264, 5.832, 18.581], [3.88, 1.64, 23.764], [9.044, 7.303, 18.276], [3.891, 5.855, 16.655], [5.626, 0.05, 18.088], [9.132, 2.791, 23.33], [0.378, 0.206, 22.231], [5.634, 4.042, 21.745], [0.382, 1.64, 23.758], [8.237, 4.556, 17.801], [3.671, 8.091, 19.321], [0.73, 2.853, 19.742], [9.127, 8.034, 23.324], [9.007, 9.126, 19.527], [3.873, 9.324, 23.699], [7.377, 6.882, 23.752], [3.823, 1.762, 16.108], [0.247, -0.275, 20.132], [4.068, 5.287, 20.113], [7.407, -0.052, 20.053], [7.378, 5.451, 22.225], [7.47, 1.183, 18.197], [7.406, 5.153, 20.149], [5.601, 5.126, 18.226], [5.581, 9.121, 19.545], [2.105, 0.442, 18.187], [2.074, 9.451, 19.603], [3.875, 6.884, 23.751], [3.878, 4.079, 23.697], [2.338, 4.065, 19.633], [0.83, 2.044, 17.781], [0.374, 9.325, 23.696], [3.876, 5.453, 22.225], [7.272, 6.44, 18.624], [0.311, 4.128, 17.395], [7.382, 1.638, 23.766], [3.879, 0.206, 22.237], [0.38, 4.081, 23.693], [4.66, 3.976, 16.462], [5.632, 9.292, 21.747], [2.129, 6.572, 21.927], [5.632, 2.788, 23.332], [2.131, 1.32, 21.943], [5.577, 2.635, 17.904], [5.628, 6.566, 21.935], [0.073, 5.326, 19.936], [2.126, 9.296, 21.741], [9.13, 4.045, 21.742], [2.131, 2.792, 23.328], [5.631, 1.317, 21.95], [3.996, 1.351, 18.293], [3.947, 2.683, 19.912], [9.129, 1.32, 21.946], [7.38, 0.203, 22.238], [1.031, 1.639, 15.841], [3.922, 0.004, 20.05], [7.415, 2.605, 19.752], [2.127, 8.036, 23.321], [0.909, 8.232, 18.533], [5.718, 3.74, 19.713], [0.377, 5.455, 22.22], [7.383, 4.078, 23.7], [9.122, 9.295, 21.745], [9.234, 3.639, 19.601], [0.376, 6.356, 18.162], [0.378, 6.885, 23.747], [3.804, 3.811, 14.684], [-0.005, 9.387, 16.005], [2.512, 2.439, 14.942], [9.047, 1.861, 10.655], [0.3, 6.268, 16.074], [6.196, 2.117, 13.693], [8.6, 10.032, 17.835], [1.244, 4.037, 14.833], [4.102, 6.426, 18.397], [7.539, 6.507, 14.055], [9.686, 9.778, 11.395], [5.704, 7.612, 18.073], [2.721, 6.396, 14.309], [9.41, 1.983, 18.378], [9.973, 2.736, 12.97]]}, "run_times": ["melt and quench of 2 cells with the learned potential PET-MAD, 64 runs (159 atoms): 2,963 to 5,869 s each on 4 vCPUs (AMD EPYC, Intel Xeon).", "r²SCAN relaxation, 126 runs (159 atoms): 98 to 1,283 s each on 16 vCPUs (AMD EPYC, Intel Xeon).", "HSE06 single point, 4 runs (159 atoms): 597 to 708 s each on 16 vCPUs (AMD EPYC)."]}